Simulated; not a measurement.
{"formula": "Pd2SnSb", "space_group": "Pbcm", "property": "optical response and colour of a metal", "method": {"name": "r²SCAN", "program": "dft", "known_error": "In our tests on 21 metals, its reflectance near 633 nm missed the measured one by 4 percentage points in the median, but by 19 to 28 in copper, TiN and AuAl₂, and in an earlier test by 38 in VN."}, "notes": ["The spectrum is that of independent particles, without local fields or spin–orbit coupling. The free electrons' damping isn't calculated, but taken as 0.1 eV. The transitions between bands are smeared by 0.1 eV, and their lifetimes, which would smooth peaks and dips, are left out.", "A reflectance is a flat surface's at normal incidence, and the colour is that of its mirror reflection in daylight. They and ε are means over polarisations. The film is free-standing and has that mean ε, and the sunlight is AM1.5G. The sphere is far smaller than the wavelength, and a value for a range is a mean over photon energy.", "The lowest plasmon is taken as the first energy at which ε₁ rises through zero with an ε₂ under 2, or under 5 if that zero is sharp. The strongest peak of energy loss can lie far higher. Over 8 eV ε₁ often grazes zero, so the plasmon can be many eV wide, and another zero could have counted. Its energy hasn't been tested against measurement."], "structure": {"cell": {"a": 8.146, "b": 7.041, "c": 5.669}, "sites": [["Pd", "4c", 0.1233, 0.25, 0], ["Pd", "4c", 0.6264, 0.25, 0], ["Sn", "4d", 0.377, 0.0863, 0.25], ["Sb", "4d", 0.1277, 0.5802, 0.25]], "relaxed_in": "r²SCAN", "starting_structure": "a calculated one from the Alexandria database"}, "values": {"unscreened_plasma_energy_of_free_electrons_eV": 5.66, "least_unscreened_plasma_energy_over_polarisations_eV": 5.51, "polarisation_of_plasmon_and_onset": "none, as they are those of the mean ε", "lowest_plasmon_eV": 14.67, "interband_onset_eV": null, "reflectance_percent": {"450 nm": 55, "550 nm": 67, "633 nm": 67, "650 nm": 68}, "permittivity_at_633_nm": {"ε1": -12, "ε2": 15}, "interband_ε2": {"0.5 eV": 80, "0.75 eV": 47, "1 eV": 32, "1.25 eV": 26, "1.5 eV": 22, "2 eV": 14, "3 eV": 8.6, "5 eV": 6.5}, "plasmonic_quality_−ε1/ε2_at_633_nm": 0.77, "colour_CIELAB": {"L*": 85, "a*": -2, "b*": 9, "C*": 9}, "sunlight_absorbed_by_an_opaque_piece_percent": 30, "daylight_through_a_10_nm_film_percent": 29, "width_of_hyperbolic_range_eV": 0.0, "absorption_of_a_small_sphere_in_water_um2_per_um3": {"400 to 700 nm": 21, "700 to 1350 nm": 4.6}, "mean_interband_ε2_from_800_to_2500_nm": 37}, "ground_state": {"method": "r²SCAN", "program": "dft", "energy_above_hull_meV_per_atom": 0, "magnetic_order": "none"}, "notes_on_the_results": {"notes": ["The free electrons' plasma energy is 5.66 eV (5.5 along a, 5.8 along b and 5.7 along c). With the transitions between bands, the lowest plasmon lies at 14.67 eV, where the mean ε₁ rises through zero and ε₂, with the free electrons' part, is 1.1.", "The mean ε₂ of the transitions between bands is already over 1 at 0.3 eV, the lowest energy that is looked at, so no onset is given. A clear window, in which it stays under 1 just above the plasmon, is looked for only where the plasmon lies under 5 eV.", "At 633 nm, by axis, ε is −17 + 15i along a, −18 + 14i along b and −0.02 + 16i along c. Depending on the polarisation, it reflects 75% along a, 77% along b and 50% along c, a contrast of 27 points.", "The absorption of a small sphere of it in water has no strong, clear peak between 0.5 and 5 eV, but rises to 77 μm² per μm³ by 5 eV. The sphere's plasmon needs ε₁ near −3.5 and a small ε₂.", "From 3.25 eV to 4.18 eV, ε₁ is negative for one polarisation and positive for another. But to count as hyperbolic it has to be larger in size than ε₂ in both, and no such range is 0.05 eV wide. Within that stretch it comes nearest at 3.52 eV, where ε is −3.1 + 7.9i along a, −3.1 + 7.6i along b and 1.4 + 8.8i along c."]}, "run_times": {"this_property": ["r²SCAN single point with independent-particle optics (16 atoms, 200 k-points, 100-point k-mesh for the optics, 265 bands, k·p interpolation between the k-points): 2.1 min on 16 vCPUs (Intel Xeon)."]}}